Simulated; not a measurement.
{"formula": "FeAsP", "space_group": "Pmn2_1", "property": "Mössbauer parameters", "of": {"nucleus": "57Fe"}, "method": {"name": "r²SCAN", "program": "our DFT code", "known_error": "In our tests its isomer shifts missed 37 measured ones by 0.07 mm/s on average, and its splittings were typically a quarter off, but far more in FeSi, FeP and FeSe and where d orbitals are nearly degenerate."}, "notes": ["The parameters are for atoms at rest. Velocities are for the γ ray of 14.41 keV. The splitting has the sign of eQVzz, for the excited level's tabulated quadrupole moment Q of +160 mb (Stone, IAEA, INDC(NDS)-0833, 2021).", "The isomer shift is against α-iron, at room temperature, from the density at the nucleus by a straight line that is fitted to the measured shifts of 37 sites.", "Where the asymmetry is near 1, the signs and Vzz's axis say little.", "The remaining notes are on the crystal's structure and ground state.", "r²SCAN puts the magnetic metals Cr, Fe and Co too low in energy beside many of their compounds, so one that has been made can seem unstable, most of all where that element is among its competing phases."], "values": {"sites": {"Fe": {"isomer_shift_mm_per_s": 0.14, "quadrupole_splitting_mm_per_s": 1.97, "Vzz_1e21_V_per_m2": 10.3, "asymmetry": 0.98}}}, "structure": {"cell": {"a": 2.797, "b": 5.095, "c": 5.797}, "sites": [["Fe", "2a", 0, 0.2327, 0], ["As", "2a", 0, 0.4207, 0.3725], ["P", "2a", 0, 0.0697, 0.6404]], "relaxed_in": "r²SCAN", "starting_structure": "a calculated one from the Alexandria database"}, "ground_state": {"method": "r²SCAN", "program": "our DFT code", "energy_above_hull_meV_per_atom": 31, "magnetic_order": "none"}, "repeats": [{"of": "a Mössbauer calculation", "report": ["Mössbauer parameters of ⁵⁷Fe, by VASP in r²SCAN, for the crystal at rest and without moments. Every atom is held where it was in our DFT code's calculation of the quadrupole splitting.", "Fe: quadrupole splitting +1.98 mm/s, from Vzz = +10.4 along a and η = 0.96.", "Vzz is in 10²¹ V/m², and the splitting is for Q = +160 mb.", "By ABINIT in r²SCAN, with every atom held where it was in our DFT code's calculation, the isomer shift of ⁵⁷Fe is +0.14 mm/s at Fe. ABINIT freezes the core electrons, so it has a straight-line calibration of its own, which misses 34 measured sites by 0.06 mm/s on average.", "ABINIT's shift is for our DFT code's structure, and comes from a line of its own, fitted to nearly the same measured crystals. The number of sites follows from the structure, which the repeat holds, so it isn't checked."]}], "notes_on_the_results": {"notes": ["At Fe the asymmetry is so near 1 that the quadrupole splitting and Vzz have no sign.", "By Löwdin's projections, Fe's d orbitals hold 7.06 electrons, and dxy + dx²−y² − (dxz + dyz)/2 − dz² is +0.26, with z along the axis of Vzz. These counts move charge from anions to cations, so they compare only between sites with like neighbours, and to about 0.03 electron. A positive imbalance makes Vzz more positive, but uneven p orbitals, which aren't counted, often outweigh it.", "The remaining notes are on the crystal's structure and ground state.", "At its size, the gap in r²SCAN is typically 20 to 40% too narrow, by our tests, and can be under half the real one."]}, "run_times": {"this_property": ["Our DFT code, r²SCAN single point with electric field gradients (6 atoms, 480 k-points): 14 s on 4 vCPUs (AMD EPYC).", "Our DFT code, r²SCAN single point (6 atoms, 480 k-points): 21 s on 4 vCPUs (AMD EPYC).", "Together these used 2.3 vCPU-minutes."]}}